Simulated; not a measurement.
{"material": "amorphous TaYO₄ on SiGe₃", "family": "amorphous insulators on silicon, germanium and other cubic channels", "design": {"channel": "SiGe3", "host": "Ta", "guest": "Y", "share": 0.5, "nitrogen": 0}, "what": "one cell of amorphous TaYO₄", "formula": "Ta16Y16O64", "method": "Quenched from the melt with the learned potential PET-MAD, which also gave the vibrations, and relaxed with its cell in r²SCAN (our DFT code). The gap with vibrations is from one snapshot, so its difference from the gap at rest is noisy. A gap is at Γ. It passes over one filled level for every 20 anions, and up to as many empty ones that are spread over fewer than ten atoms. The optical permittivity is from r²SCAN in VASP.", "check_against_measurements": {"summary": "This method failed its check, against internal photoemission from one group on 12 channels and photoemission from seven groups on silicon. Between channels, a change in the insulator's conduction edge over the channel's valence edge was 0.68 eV off (root mean square), where 0.5 was allowed and predicting no change gives 0.70. A change of insulator was 0.69 eV off for electrons, against 0.64, and 0.87 for holes, against 0.92. Without silica, both were about twice as far off as predicting no change. Against internal photoemission, the conduction edges of insulators other than silica lay 0.5 eV too low on silicon, on average, and 0.5 eV too high on germanium. Barriers for holes were 0.7 eV too high on average, and Al₂O₃'s and HfO₂'s on silicon 0.9 to 2.3 eV too high. Nine of the alloy channels weren't compared, SiGe among them. The channel's gap, which the barrier for electrons subtracts, is unchecked, as are the density, the permittivity and the bonds.", "properties": {}}, "caveats": ["By our own rule, a cell is partly crystallised if its cations' strongest Bragg peak is over half a perfect crystal's. Glassy ones have 0.15 to 0.4 of it, and some lie between.", "The hybrid's gaps of these glasses can miss those of real films by about 2 eV either way. Silica's is 9.9 eV against a measured 8.9 (Afanas'ev and Stesmans, 2000)."], "quench_ps": 13.8, "partly_crystallised": false, "density_g_cm3": 6.465, "optical_permittivity_zz": 3.902, "gap_ev": {"r2scan": 4.166, "hse06": 5.251, "dielectric_dependent_pbe0": 6.079, "dielectric_dependent_pbe0_with_vibrations": 5.791}, "cations": {"Ta": {"anions_around": 5.812, "median_bond_angstrom": 1.972}, "Y": {"anions_around": 6.75, "median_bond_angstrom": 2.321}}, "largest_force_left_ev_angstrom": 0.049, "structure_from_learned_potential": {"lattice_angstrom": [[11.104, 0.0, 0.0], [0.0, 11.104, 0.0], [0.0, 0.0, 11.104]], "sites_fractional": [["O", 0.779, 0.2466, 0.0283], ["O", 0.1383, 0.8736, 0.3391], ["Ta", 0.179, 0.4455, 0.9244], ["Ta", 0.1573, 0.9855, 0.7171], ["O", 0.3817, 0.7319, 0.823], ["O", 0.8896, 0.6191, 0.7101], ["O", 0.2447, 0.6061, 0.9804], ["O", 0.9096, 0.9388, 0.3545], ["Y", 0.9096, 0.5551, 0.9086], ["Ta", 0.4896, 0.1453, 0.3685], ["O", 0.2259, 0.9208, 0.8713], ["Y", 0.9572, 0.1889, 0.9532], ["O", 0.1429, 0.5718, 0.7954], ["Ta", 0.431, 0.7764, 0.1332], ["O", 0.4645, 0.6264, 0.0662], ["O", 0.4714, 0.9102, 0.5828], ["Ta", 0.4443, 0.5275, 0.5393], ["O", 0.0567, 0.6094, 0.2815], ["O", 0.7121, 0.6972, 0.5177], ["O", 0.8217, 0.7067, 0.2856], ["Y", 0.5622, 0.074, 0.641], ["O", 0.4041, 0.0088, 0.3375], ["O", 0.2618, 0.5897, 0.2169], ["Y", 0.0572, 0.0399, 0.4349], ["Y", 0.7574, 0.3056, 0.4775], ["O", 0.2171, 0.3576, 0.3018], ["Ta", 0.9714, 0.7869, 0.3341], ["O", 0.4393, 0.6894, 0.5833], ["O", 0.2626, 0.3783, 0.0703], ["O", 0.5041, 0.2054, 0.7754], ["O", 0.9925, 0.9594, 0.6157], ["O", 0.491, 0.4507, 0.6836], ["Ta", 0.9107, 0.8635, 0.9778], ["Y", 0.6641, 0.3029, 0.8525], ["Y", 0.3243, 0.8472, 0.4496], ["O", 0.0554, 0.7453, 0.9451], ["O", 0.0178, 0.7987, 0.1529], ["Ta", 0.6564, 0.2577, 0.1422], ["O", 0.4149, 0.1921, 0.5119], ["O", 0.5701, 0.1346, 0.006], ["Y", 0.7001, 0.5415, 0.677], ["Y", 0.0735, 0.6112, 0.6104], ["Ta", 0.7174, 0.6029, 0.3762], ["Y", 0.3505, 0.2929, 0.6733], ["O", 0.7684, 0.9619, 0.0247], ["O", 0.2781, 0.1053, 0.7418], ["O", 0.027, 0.3722, 0.8912], ["O", 0.5113, 0.9512, 0.8077], ["O", 0.6479, 0.7395, 0.7419], ["O", 0.7571, 0.3036, 0.2672], ["O", 0.2113, 0.9872, 0.5541], ["O", 0.041, 0.1048, 0.7781], ["O", 0.3956, 0.5035, 0.374], ["O", 0.8991, 0.8976, 0.818], ["Y", 0.8338, 0.8042, 0.6399], ["Ta", 0.1839, 0.2519, 0.172], ["O", 0.632, 0.0817, 0.2243], ["O", 0.7163, 0.4989, 0.8693], ["Y", 0.3876, 0.0824, 0.9109], ["O", 0.44, 0.9448, 0.0608], ["O", 0.0252, 0.28, 0.1319], ["O", 0.8318, 0.482, 0.3999], ["O", 0.2566, 0.7987, 0.0869], ["O", 0.912, 0.1794, 0.5392], ["O", 0.1476, 0.1182, 0.2781], ["O", 0.0058, 0.0069, 0.0297], ["O", 0.9677, 0.7387, 0.4972], ["O", 0.2454, 0.1318, 0.06], ["O", 0.0725, 0.4711, 0.4721], ["O", 0.277, 0.3464, 0.8403], ["O", 0.7278, 0.3465, 0.6629], ["O", 0.8248, 0.5003, 0.0887], ["O", 0.2875, 0.4499, 0.558], ["O", 0.5811, 0.3886, 0.0634], ["O", 0.7481, 0.9938, 0.6432], ["Ta", 0.2109, 0.74, 0.8599], ["Y", 0.933, 0.4433, 0.2229], ["O", 0.606, 0.8104, 0.1218], ["O", 0.2208, 0.6679, 0.4711], ["O", 0.0543, 0.525, 0.0607], ["Ta", 0.4974, 0.8051, 0.7203], ["O", 0.8164, 0.1722, 0.8099], ["Ta", 0.6144, 0.985, 0.0878], ["Ta", 0.8864, 0.0874, 0.6792], ["Y", 0.4247, 0.4633, 0.184], ["Ta", 0.208, 0.5205, 0.3861], ["O", 0.6098, 0.4879, 0.4851], ["O", 0.8173, 0.7211, 0.9838], ["O", 0.6354, 0.1454, 0.4603], ["O", 0.6102, 0.5673, 0.2502], ["Ta", 0.1354, 0.661, 0.1244], ["O", 0.4193, 0.7677, 0.2941], ["O", 0.1546, 0.791, 0.7032], ["Y", 0.6673, 0.6028, 0.0551], ["Y", 0.1588, 0.9641, 0.1461], ["O", 0.4858, 0.2682, 0.2477]]}, "structure_after_r2scan": {"lattice_angstrom": [[11.088, -0.104, -0.019], [-0.104, 11.007, 0.016], [-0.019, 0.016, 11.243]], "sites_fractional": [["O", 0.7797, 0.2463, 0.0311], ["O", 0.137, 0.8744, 0.3429], ["Ta", 0.1769, 0.4476, 0.9233], ["Ta", 0.1558, 0.986, 0.7163], ["O", 0.3777, 0.7322, 0.8145], ["O", 0.888, 0.6174, 0.7082], ["O", 0.243, 0.6112, 0.9778], ["O", 0.9081, 0.9355, 0.3574], ["Y", 0.9082, 0.5553, 0.9069], ["Ta", 0.4915, 0.1455, 0.3709], ["O", 0.2274, 0.9205, 0.8669], ["Y", 0.9556, 0.1878, 0.957], ["O", 0.136, 0.5732, 0.7947], ["Ta", 0.43, 0.7745, 0.1373], ["O", 0.4637, 0.6246, 0.0697], ["O", 0.4727, 0.9151, 0.582], ["Ta", 0.4452, 0.5288, 0.5374], ["O", 0.0592, 0.6068, 0.2815], ["O", 0.7122, 0.6963, 0.5146], ["O", 0.8246, 0.6987, 0.2836], ["Y", 0.5657, 0.0794, 0.6418], ["O", 0.3943, 0.0143, 0.3391], ["O", 0.2631, 0.593, 0.2145], ["Y", 0.0554, 0.0409, 0.4379], ["Y", 0.7595, 0.3025, 0.4768], ["O", 0.2326, 0.3599, 0.2962], ["Ta", 0.9717, 0.7848, 0.3354], ["O", 0.4373, 0.6924, 0.5798], ["O", 0.2591, 0.3809, 0.066], ["O", 0.5026, 0.2047, 0.7793], ["O", 0.99, 0.9614, 0.6171], ["O", 0.4927, 0.4563, 0.683], ["Ta", 0.9111, 0.8642, 0.975], ["Y", 0.6645, 0.2987, 0.8571], ["Y", 0.3247, 0.849, 0.451], ["O", 0.0569, 0.7504, 0.9476], ["O", 0.0183, 0.7971, 0.1566], ["Ta", 0.6563, 0.2577, 0.1427], ["O", 0.4242, 0.1957, 0.515], ["O", 0.5702, 0.1358, 0.0073], ["Y", 0.6978, 0.5363, 0.6774], ["Y", 0.0692, 0.6064, 0.6076], ["Ta", 0.7171, 0.5984, 0.3773], ["Y", 0.3539, 0.2939, 0.6759], ["O", 0.7709, 0.9639, 0.023], ["O", 0.2779, 0.1079, 0.7417], ["O", 0.0241, 0.3711, 0.8926], ["O", 0.5134, 0.951, 0.8053], ["O", 0.647, 0.7377, 0.7368], ["O", 0.7597, 0.3023, 0.2666], ["O", 0.2095, 0.9874, 0.5553], ["O", 0.0415, 0.1045, 0.7797], ["O", 0.3967, 0.5157, 0.373], ["O", 0.8974, 0.8968, 0.8175], ["Y", 0.8341, 0.8039, 0.6371], ["Ta", 0.1852, 0.2529, 0.1722], ["O", 0.6306, 0.0813, 0.2229], ["O", 0.7165, 0.495, 0.8673], ["Y", 0.3884, 0.0776, 0.9095], ["O", 0.4447, 0.9391, 0.0549], ["O", 0.0267, 0.2829, 0.132], ["O", 0.8333, 0.4799, 0.402], ["O", 0.2568, 0.8035, 0.0949], ["O", 0.9136, 0.1822, 0.5418], ["O", 0.1383, 0.1223, 0.2793], ["O", 0.0089, 0.006, 0.0301], ["O", 0.9681, 0.7358, 0.4967], ["O", 0.2501, 0.1311, 0.0673], ["O", 0.0757, 0.4649, 0.4691], ["O", 0.2746, 0.3556, 0.8344], ["O", 0.721, 0.3365, 0.6608], ["O", 0.823, 0.4975, 0.0847], ["O", 0.2916, 0.4456, 0.5539], ["O", 0.5794, 0.3881, 0.0653], ["O", 0.7491, 0.9952, 0.6447], ["Ta", 0.2082, 0.7399, 0.8548], ["Y", 0.9281, 0.4427, 0.2199], ["O", 0.6071, 0.8108, 0.1277], ["O", 0.2191, 0.6672, 0.4712], ["O", 0.052, 0.5274, 0.0588], ["Ta", 0.498, 0.8057, 0.716], ["O", 0.8181, 0.1725, 0.813], ["Ta", 0.6171, 0.9839, 0.0869], ["Ta", 0.8872, 0.091, 0.6815], ["Y", 0.423, 0.4613, 0.1875], ["Ta", 0.2084, 0.5225, 0.3831], ["O", 0.6094, 0.4828, 0.4839], ["O", 0.8164, 0.72, 0.9843], ["O", 0.6392, 0.1377, 0.4581], ["O", 0.6119, 0.5616, 0.2502], ["Ta", 0.135, 0.6629, 0.1238], ["O", 0.4223, 0.774, 0.2969], ["O", 0.1468, 0.7912, 0.7017], ["Y", 0.6667, 0.6006, 0.057], ["Y", 0.1569, 0.9653, 0.1539], ["O", 0.4901, 0.2707, 0.2536]]}, "run_times": ["r²SCAN and HSE06 on the channel's crystal in our DFT code (8 atoms): 227 s on 16 vCPUs (AMD EPYC).", "melt, quench and vibrations of the glass with PET-MAD, 6 runs (96 atoms): 1,339 to 1,531 s each on 4 vCPUs (AMD EPYC).", "r²SCAN relaxation of the glass in our DFT code, 6 runs (96 atoms): 94 to 526 s each on 16 vCPUs (AMD EPYC, Intel Xeon).", "levels of the glass in our DFT code, once with HSE06 and twice with dielectric-dependent PBE0, 6 runs (96 atoms): 187 to 313 s each on 16 vCPUs (AMD EPYC, Intel Xeon).", "melt and quench of the insulator on the channel with PET-MAD, 10 runs (218 atoms): 567 to 1,190 s each on 16 vCPUs (AMD EPYC, Intel Xeon).", "r²SCAN relaxation of the stack in our DFT code, 10 runs (218 atoms): 176 to 530 s each on 16 vCPUs (AMD EPYC, Intel Xeon)."]}